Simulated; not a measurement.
{"series": "Capture at the (-2/-3) level of defects on a site of Hf in hafnon, HfSiO₄", "what_changes": "the atom that is put in", "about": "These values are gathered from the members' own records, and the series may have further members that aren't given here. A pair of members is compared in the methods that have both. The methods disagree on it if two put it in opposite orders, each by more than any stated margin, and it's otherwise too close to tell if one is within that margin. Signs are counted likewise. A percentage is null where the mean size is within the margin. Agreement between methods doesn't show that they're right.", "quantities": [{"quantity": "the level above the valence band, in eV", "methods_and_checks": ["DFT, in supercells of 120 to 224 sites, with the screened hybrid HSE06, r²SCAN with 1/ε∞ of exact exchange (DD-r²SCAN), the middle-range hybrid HISS and plain r²SCAN. Each has its own band edges and its own curves, along the line between the two charges' minima. A small v is a vacancy. HSE06's levels passed their lab check, missing 55 measured ones, mostly in Si, Ge and GaN, by 0.13 eV on average (10% of the gap), while HISS's and r²SCAN's failed it. HSE06's differences within a host missed by 0.14 eV, nearly their own mean size, its only three in oxides were about 0.4 eV too shallow, and no gate oxide or silicon nitride was checked."], "members": [{"member": "v_Hf", "note": "-3 is never the stable charge. Its own record has further notes.", "HSE06": 2.34, "DD-r²SCAN": 2.73, "HISS": 2.85, "r²SCAN": 1.13}, {"member": "Co_Hf", "note": "Its own record has further notes.", "HSE06": 7.14, "DD-r²SCAN": 8.18, "HISS": 7.89, "r²SCAN": 5.97}, {"member": "Ni_Hf", "note": "Its own record has further notes.", "HSE06": 6.6, "DD-r²SCAN": 7.87, "HISS": 7.25, "r²SCAN": 5.81}, {"member": "Cu_Hf", "HSE06": 5.28, "DD-r²SCAN": 6.32, "HISS": 5.93, "r²SCAN": 4.43}, {"member": "Sb_Hf", "note": "-2 is never the stable charge. -3 is never the stable charge. Its own record has further notes.", "HSE06": 6.45, "DD-r²SCAN": 7.51, "HISS": 7.45, "r²SCAN": 5.61}], "agreement": {"margin": 0.03, "all methods": {"on_each_member's_sign": {"agree": 5, "disagree": 0}, "on_each_pair's_order": {"agree": 9, "disagree": 1}}, "DD-r²SCAN against HSE06": {"on_each_member's_sign": {"agree": 5, "disagree": 0}, "on_each_pair's_order": {"agree": 10, "disagree": 0}, "mean_difference": 0.96, "mean_absolute_difference_as_percent_of_the_mean_size": 17.3, "mean_absolute_difference_in_changes_between_members_as_percent_of_their_mean_size": 16.3}, "HISS against HSE06": {"on_each_member's_sign": {"agree": 5, "disagree": 0}, "on_each_pair's_order": {"agree": 9, "disagree": 1}, "mean_difference": 0.712, "mean_absolute_difference_as_percent_of_the_mean_size": 12.8, "mean_absolute_difference_in_changes_between_members_as_percent_of_their_mean_size": 9.9}, "r²SCAN against HSE06": {"on_each_member's_sign": {"agree": 5, "disagree": 0}, "on_each_pair's_order": {"agree": 10, "disagree": 0}, "mean_difference": -0.972, "mean_absolute_difference_as_percent_of_the_mean_size": 17.5, "mean_absolute_difference_in_changes_between_members_as_percent_of_their_mean_size": 10.7}}}, {"quantity": "the mean of the two charges' relaxation energies, in eV", "methods_and_checks": ["DFT, in supercells of 120 to 224 sites, with the screened hybrid HSE06, r²SCAN with 1/ε∞ of exact exchange (DD-r²SCAN), the middle-range hybrid HISS and plain r²SCAN. Each has its own band edges and its own curves, along the line between the two charges' minima. A small v is a vacancy. These missed their lab check: 20 in HSE06, mostly in GaN, were too large by 0.17 eV on average (53% of their mean), as an offset and not a factor, though changes within a host were good to 28%."], "members": [{"member": "v_Hf", "note": "-3 is never the stable charge. Its own record has further notes.", "HSE06": 3.64, "DD-r²SCAN": 4.12, "HISS": 4.45, "r²SCAN": 2.65}, {"member": "Co_Hf", "note": "Its own record has further notes. HSE06's and r²SCAN's rest on an extended curve.", "HSE06": 1.09, "DD-r²SCAN": 1.11, "HISS": 1.08, "r²SCAN": 0.93}, {"member": "Ni_Hf", "note": "Its own record has further notes. r²SCAN's rests on an extended curve.", "HSE06": 1.1, "DD-r²SCAN": 1.12, "HISS": 1.17, "r²SCAN": 0.9}, {"member": "Cu_Hf", "HSE06": 1.01, "DD-r²SCAN": 1.07, "HISS": 1.09, "r²SCAN": 0.89}, {"member": "Sb_Hf", "note": "-2 is never the stable charge. -3 is never the stable charge. Its own record has further notes.", "HSE06": 2.11, "DD-r²SCAN": 2.26, "HISS": 2.31, "r²SCAN": 1.9}], "agreement": {"margin": 0.03, "all methods": {"on_each_member's_sign": {"agree": 5, "disagree": 0}, "on_each_pair's_order": {"agree": 7, "disagree": 0, "too_close_to_tell": 3}}, "DD-r²SCAN against HSE06": {"on_each_member's_sign": {"agree": 5, "disagree": 0}, "on_each_pair's_order": {"agree": 9, "disagree": 0, "too_close_to_tell": 1}, "mean_difference": 0.146, "mean_absolute_difference_as_percent_of_the_mean_size": 8.2, "mean_absolute_difference_in_changes_between_members_as_percent_of_their_mean_size": 16.7}, "HISS against HSE06": {"on_each_member's_sign": {"agree": 5, "disagree": 0}, "on_each_pair's_order": {"agree": 8, "disagree": 0, "too_close_to_tell": 2}, "mean_difference": 0.23, "mean_absolute_difference_as_percent_of_the_mean_size": 13.1, "mean_absolute_difference_in_changes_between_members_as_percent_of_their_mean_size": 28.2}, "r²SCAN against HSE06": {"on_each_member's_sign": {"agree": 5, "disagree": 0}, "on_each_pair's_order": {"agree": 8, "disagree": 0, "too_close_to_tell": 2}, "mean_difference": -0.336, "mean_absolute_difference_as_percent_of_the_mean_size": 18.8, "mean_absolute_difference_in_changes_between_members_as_percent_of_their_mean_size": 28.5}}}, {"quantity": "the classical barrier to capturing an electron, in eV, where the level is in the gap and the curves give one under 2.5", "methods_and_checks": ["DFT, in supercells of 120 to 224 sites, with the screened hybrid HSE06, r²SCAN with 1/ε∞ of exact exchange (DD-r²SCAN), the middle-range hybrid HISS and plain r²SCAN. Each has its own band edges and its own curves, along the line between the two charges' minima. A small v is a vacancy. These missed their lab check: half of 16 in HSE06 were 0.12 to 2.3 eV where the measured activation energy is under 0.09, so a high one doesn't show that the real capture is slow."], "members": [{"member": "v_Hf", "note": "-3 is never the stable charge. Its own record has further notes. DD-r²SCAN's rests on an extended curve.", "HSE06": 0.0, "DD-r²SCAN": 0.04, "HISS": 0.0, "r²SCAN": 0.01}, {"member": "Co_Hf", "note": "Its own record has further notes. r²SCAN's rests on an extended curve."}, {"member": "Ni_Hf", "note": "Its own record has further notes. r²SCAN's rests on an extended curve.", "HSE06": 0.06, "DD-r²SCAN": 0.05, "HISS": 0.02}, {"member": "Cu_Hf"}, {"member": "Sb_Hf", "note": "-2 is never the stable charge. -3 is never the stable charge. Its own record has further notes."}]}]}